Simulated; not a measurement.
{"material": "amorphous Ni₆₃Zr₃₇", "nominal_atomic_percent": {"Ni": 63.0, "Zr": 37.0}, "how_its_cells_were_made": "The learned potential PET-MAD-S 1.6 cooled 6 melts of about 100 atoms (starting temperature 1900 to 2100 K) at 15 to 16 K/ps, with its pressure corrected to DFT's, to 45% of their starting temperature, and then to 300 K in a few ps. VASP, in r²SCAN at one k-point, without spin, then relaxed each glass's atoms and volume at 0 K. So fast a quench leaves more disorder than a real glass has, and the composition may really crystallise or unmix.", "cell": "Number 2 of 6. One cell's values scatter about the glass's.", "atoms_in_the_cell": {"Ni": 63, "Zr": 37}, "structure": {"method": "A learned potential's quench, relaxed in r²SCAN by VASP.", "cubic_cell_side_angstrom": 11.376, "positions_angstrom": {"Ni": [[6.26, 3.87, 9.95], [4.4, 6.62, 0.8], [1.11, 4.34, 8.9], [11.27, 0.95, 4.76], [2.43, 5.33, 0.98], [10.31, 7.54, 3.42], [9.15, 3.43, 8.31], [4.88, 11.15, 0.63], [0.76, 5.86, 10.77], [7.33, 6.14, 4.89], [3.15, 0.57, 7.67], [3.34, 6.79, 4.81], [0.11, 5.72, 5.36], [4.86, 4.38, 7.92], [10.54, 10.49, 0.61], [9.16, 8.78, 1.35], [10.07, 10.12, 7.93], [9.0, 4.24, 1.45], [1.9, 9.94, 9.02], [4.15, 4.99, 2.76], [3.09, 1.44, 0.38], [5.91, 10.09, 2.64], [0.3, 8.32, 7.43], [0.36, 3.34, 4.03], [3.79, 11.17, 9.86], [3.79, 9.13, 4.51], [1.82, 10.71, 4.65], [0.58, 1.32, 0.42], [2.7, 3.19, 7.54], [8.47, 4.78, 10.31], [9.09, 8.02, 8.25], [11.29, 11.06, 9.88], [2.05, 7.37, 8.97], [1.8, 3.45, 11.07], [6.58, 8.55, 8.7], [9.07, 4.81, 6.32], [2.44, 4.48, 4.67], [4.54, 2.69, 3.92], [2.27, 7.7, 0.28], [7.41, 3.63, 4.95], [4.26, 3.91, 0.38], [5.89, 6.62, 10.11], [7.97, 9.59, 6.69], [9.02, 0.3, 3.81], [1.35, 0.83, 2.68], [0.24, 8.28, 1.37], [4.1, 11.36, 5.59], [6.2, 10.73, 10.22], [7.96, 6.76, 2.56], [0.15, 4.34, 1.49], [5.96, 9.97, 5.06], [4.68, 2.12, 6.62], [9.65, 0.99, 11.07], [7.84, 2.49, 2.91], [10.22, 1.29, 8.62], [8.32, 7.24, 10.31], [10.25, 9.86, 5.38], [7.84, 2.61, 0.46], [9.45, 2.5, 4.84], [2.15, 8.83, 2.72], [4.55, 6.88, 8.0], [4.12, 8.96, 1.37], [6.58, 4.65, 3.1]], "Zr": [[7.65, 1.56, 9.68], [11.36, 8.45, 10.13], [0.72, 11.1, 6.97], [10.31, 2.02, 2.24], [3.27, 9.1, 7.03], [9.93, 6.38, 0.7], [8.08, 9.16, 3.77], [8.99, 0.62, 6.53], [11.23, 3.24, 6.73], [8.57, 9.96, 9.93], [10.5, 3.41, 10.59], [5.89, 11.01, 7.65], [7.84, 0.02, 1.39], [4.47, 2.22, 9.49], [2.25, 5.78, 6.94], [5.29, 7.34, 3.16], [1.95, 10.43, 0.4], [6.94, 2.9, 7.18], [2.39, 1.92, 5.26], [6.69, 8.48, 0.57], [6.59, 5.25, 0.75], [2.4, 3.09, 2.27], [6.47, 1.0, 4.56], [1.49, 1.61, 9.33], [1.06, 8.27, 5.05], [9.44, 7.35, 5.91], [5.0, 4.81, 5.41], [10.54, 5.91, 8.53], [11.09, 10.18, 2.98], [4.17, 8.62, 10.06], [5.53, 2.19, 1.52], [9.62, 4.89, 3.75], [3.73, 11.29, 2.96], [7.29, 5.83, 8.13], [3.45, 5.38, 9.9], [6.0, 7.87, 6.2], [1.38, 6.2, 2.92]]}}, "density": {"method": "The volume that VASP's r²SCAN gave after the learned potential's quench.", "known_error": "Against 31 measured amorphous metals it was 3% high on average, and its root-mean-square error in a change was 9%.", "g_per_cm3": 7.98}, "resistivity": {"method": "Calculated by the Kubo–Greenwood formula, in r²SCAN without spin, by our plane-wave PAW DFT code, at 500 eV on a shifted 3×3×3 mesh. The formula's delta function is broadened to a half-width of 0.1 eV at 1/e of its height. The conductivity is averaged over the axes. The structure is VASP's relaxed one, with no thermal motion, so the temperature enters only by the Fermi function. Spin–orbit coupling, localisation beyond the cell, and a real sample's impurities, voids and surfaces are left out.", "known_error": "It narrowly missed our bar on 93 measured amorphous metals with under 40% of Mn, Fe and Co. It was about 10% low on average, and the root-mean-square error of the logarithm was 26% (32% among films), against 53% for one constant. By a split made afterwards, the 71 that are based on transition metals give 21% against 28%, with 83% of clearly different pairs in the right order, where our bar is 85%. All ten that measure over 300 µΩ cm came out at 0.4 to 0.7 of that. Only one of the 93 held nitrogen, and none was a boride or phosphide of an early transition metal.", "at_300_k_microohm_cm": 169.0, "at_other_broadenings_microohm_cm": {"0.05 eV": 169.0, "0.2 eV": 169.0, "0.4 eV": 167.0}, "notes_on_the_results": {"cautions": ["Among the checked alloys that were calculated at 100 to 200 µΩ cm, one constant did as well as this method (22%), so a small difference from another such alloy may not be real."]}}, "density_of_states": {"method": "Our sums over the same levels, in r²SCAN without spin, by our plane-wave PAW DFT code, each broadened by exp(−x²/s²) with s = 0.15 eV, and counting both spins.", "known_error": "It wasn't checked against measurements. A measured Sommerfeld coefficient is larger than the bare one, by the electrons' coupling to vibrations and spins.", "at_the_fermi_level_per_ev_and_atom": 0.73}, "run_times": ["r²SCAN ground state and Kubo–Greenwood sums in our DFT code (100 atoms): 289 s on 16 vCPUs (AMD EPYC)."]}